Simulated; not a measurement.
{"formula": "Cu3SbSe4", "space_group": "P-43m", "property": "lattice thermal conductivity", "of": {"temperature_K": 300}, "method": {"name": "the phonons' Boltzmann equation with three-phonon, four-phonon and isotope scattering but none by electrons, and wave-like tunnelling between branches, on forces from r²SCAN", "program": "The DFT code, phono3py 4.13 and FourPhonon 1.3, with our own scripts for the force constants", "known_error": "In our test on six metals, against the lattice's part in published calculations that have the electrons' scattering, three came within 15% and three were about 2 to 4 times too high, and four carbides and nitrides that we checked for their high values were 4 to 9 times too high."}, "notes": ["The crystal is taken as perfectly ordered, and any mixing of its elements on one kind of site, as in a solid solution, would usually lower the conductivity, and greatly if their masses differ widely.", "The conductivity is a mean over directions, for the perfect lattice as it is at 0 K, whether or not that survives to this temperature.", "The force constants were fitted to the forces in 78 randomly displaced supercells, without the long-range forces of Born charges, which need a gap.", "In r²SCAN the crystal has no gap, or one of under 0.1 eV. Heat that electrons carry, which is most of a good metal's, is left out, and so is their scattering of phonons. In our test, InAs, InSb and black phosphorus, whose calculated gaps are under 0.1 eV, came within 13% of their measured conductivities. Cu, TiC and θ-TaN came within 15% of the lattice's part in published calculations that have that scattering, but W was 4 times as high. Al was about 2 to 3.5 times as high as published even without it. TiN, HfN, TaC and NbC, which were checked for their high values, were 4 to 9 times as high as published lattice parts.", "The strongest bonds set the cubic forces' share, which says little of a loosely held atom.", "The carriers' medians are weighted by the heat that each mode carries, and that of the free path needn't be the product of the other two. These medians follow whichever modes still carry the heat, so more scattering can raise them.", "Branches are counted from the lowest at each wavevector.", "The phonons' mesh has 1,331 wavevectors, and a listed mode's share of the heat is that of all its equivalent wavevectors together. The modes nearest Γ also stand for the longer waves that the mesh misses, so their shares, and those of the lowest frequencies, depend on the mesh. The four-phonon rates are sampled at random, so the lifetime and share of a mode that is scattered mostly that way can be far off.", "Tunnelling between branches is in the conductivity, and is left out of the shares of the heat and of the medians.", "The heat capacity and the diffusivity too are the vibrations' alone.", "The supercells' electrons are smeared by 0.2 eV, which weakens any anomaly that comes from the Fermi surface.", "Wavevectors q are in the reciprocal axes of the conventional cell.", "The values leave out spin–orbit coupling.", "The remaining notes are on the crystal's structure and ground state.", "r²SCAN puts Cu's and Ag's filled d levels too high, so such a compound's gap is typically 0.6 to 1.1 eV too narrow, and can close."], "caution": "Some of these results are doubtful; see the notes after them.", "structure": {"cell": {"a": 5.658}, "sites": [["Cu", "3c", 0, 0.5, 0.5], ["Sb", "1a", 0, 0, 0], ["Se", "4e", 0.2671, 0.2671, 0.2671]], "relaxed_in": "r²SCAN", "starting_structure": "a guess, made by putting other elements into a known structure and scaling its cell"}, "values": {"conductivity_W_per_m_K": 5.0, "isotopically_pure_conductivity_W_per_m_K": 5.0, "conductivity_in_100_nm_grains_W_per_m_K": 2.8, "frequency_below_which_heat_is_carried_in_100_nm_grains_cm-1": {"50%": 47, "90%": 96}, "percent_of_heat_by_the_lowest_three_branches_in_100_nm_grains": 60, "lattice_thermal_diffusivity_mm2_per_s": 2.8, "isochoric_heat_capacity_MJ_per_m3_K": 1.76, "heat_carriers": {"median_free_path_nm": 75, "median_speed_km_per_s": 2.0, "median_lifetime_ps": 28, "percent_of_heat_capacity_that_carries_half_the_heat": 0.86}, "frequency_below_which_heat_is_carried_cm-1": {"50%": 33, "90%": 87}, "percent_of_heat_by_frequency_cm-1": {"0 to 20": 11, "20 to 30": 27, "30 to 40": 20, "40 to 50": 12, "50 to 60": 8, "60 to 70": 5, "70 to 80": 4, "80 to 90": 4, "90 to 100": 5, "over 100": 4}, "percent_of_heat_by_branch": {"1": 26, "2": 19, "3": 31, "4": 1, "5": 2, "6": 2, "7 to 24": 19}, "modes_that_carry_the_most_heat": [{"branch": 3, "at": "q = (1/11, 0, 0)", "equivalent_wavevectors": 6, "frequency_cm-1": 20, "speed_km_per_s": 3.8, "lifetime_ps": 280, "percent_of_heat": 15.6}, {"branch": 3, "at": "q = (1/11, 1/11, 0)", "equivalent_wavevectors": 12, "frequency_cm-1": 31, "speed_km_per_s": 3.9, "lifetime_ps": 54, "percent_of_heat": 5.6}, {"branch": 1, "at": "q = (1/11, 1/11, 0)", "equivalent_wavevectors": 12, "frequency_cm-1": 12, "speed_km_per_s": 1.6, "lifetime_ps": 220, "percent_of_heat": 3.5}, {"branch": 3, "at": "q = (2/11, 1/11, 0)", "equivalent_wavevectors": 24, "frequency_cm-1": 47, "speed_km_per_s": 3.6, "lifetime_ps": 24, "percent_of_heat": 3.2}, {"branch": 1, "at": "q = (2/11, 1/11, 0)", "equivalent_wavevectors": 24, "frequency_cm-1": 21, "speed_km_per_s": 1.9, "lifetime_ps": 68, "percent_of_heat": 2.7}, {"branch": 1, "at": "q = (2/11, 1/11, 1/11)", "equivalent_wavevectors": 24, "frequency_cm-1": 23, "speed_km_per_s": 1.8, "lifetime_ps": 67, "percent_of_heat": 2.1}, {"branch": 2, "at": "q = (1/11, 1/11, 0)", "equivalent_wavevectors": 12, "frequency_cm-1": 16, "speed_km_per_s": 2.1, "lifetime_ps": 66, "percent_of_heat": 2.0}, {"branch": 3, "at": "q = (2/11, 1/11, 1/11)", "equivalent_wavevectors": 24, "frequency_cm-1": 52, "speed_km_per_s": 3.6, "lifetime_ps": 14, "percent_of_heat": 1.8}], "heat_capacity_weighted_anharmonic_linewidth_percent_of_frequency": 3.3, "cubic_forces_at_classical_thermal_displacements_percent_of_harmonic": 26, "four_phonon_percent_of_heat_carrying_phonons_scattering": 16, "tunnelling_percent_of_conductivity": 3}, "measured": ["Measured on Cu3SbSe4 (I-42m): thermal conductivity 2.91 W/(m K) (polycrystal, 300 K).", "Measured on Cu3SbSe4 (I-42m): thermal conductivity 3.11 W/(m K) (300 K, total).", "Measured on Cu3SbSe4 (stannite type, I-42m): thermal conductivity 3 W/(m K) (298 K)."], "ground_state": {"method": "r²SCAN", "program": "dft", "energy_above_hull_meV_per_atom": 0, "magnetic_order": "none"}, "notes_on_the_results": {"notes": ["Its phonons live so long that scattering by electrons, which is left out, may well dominate. So the conductivity may be several times too high, and fall too fast with temperature.", "The conductivity would be 19% higher without four-phonon scattering, and unchanged in the relaxation-time approximation.", "Our own correction for the longest sound waves, which phono3py's mesh samples poorly, gives 13% of the conductivity.", "The grains' walls are taken to scatter every phonon. The conductivity in grains includes 0.14 W/(m K) of tunnelling, which was calculated again with the walls' scattering added to the modes' widths.", "By the fitted force constants, the lowest optical mode at Γ is 57 cm⁻¹, with 49% of its kinetic energy on Se, 28% on Sb and 23% on Cu; and the lowest mode of the waves that double the cell, at R, is 42 cm⁻¹, with 47% of its kinetic energy on Se and 43% on Sb. A mode can be low because its atoms are heavy, so these shares needn't show which atom is held most loosely.", "A separate calculation of its harmonic spectrum, by frozen waves, found no imaginary mode at its own wavevectors."]}, "run_times": {"this_property": ["Drawing of randomly displaced supercells: 1 s on 4 vCPUs (AMD EPYC).", "r²SCAN single point, 82 runs: from 13 s (24 atoms, 3×3×3 k-mesh) to 51 s (40 atoms, 72 k-points) on 16 vCPUs (AMD EPYC), summing to 36 min.", "phono3py and FourPhonon, phonon Boltzmann transport with three-phonon scattering and randomly sampled four-phonon processes, after a fit of force constants to given forces (8 atoms, 1,331 three-phonon q-points): 79 s on 16 vCPUs (AMD EPYC).", "Together these used 10 vCPU-hours."]}}